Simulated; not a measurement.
{"formula": "YSc2Zn9", "space_group": "R-3m", "property": "orbital make-up of the electronic states", "method": {"name": "r²SCAN, with Löwdin's projections of the states", "program": "our DFT code", "known_error": "In our tests on 61 crystals, our DFT code and VASP agreed within 0.05 eV on a centre and 1 point on a share nine times in ten, but another choice of orbitals often changes a share by 10 to 60% of itself, and typically moves a centre by 0.1 eV, or by 0.3 for an early metal's d and 0.7 for a metal's p."}, "notes": ["Our DFT code projects the states on free atoms' orbitals, made orthogonal by Löwdin's method, and our own script averages over energy, so counts and shares are approximate.", "A shell's centre is the mean energy of the middle 80% of its filled states, over all its element's atoms, and its marks are the means around their 10% and 90% points. Its count includes its share of the bonds, so a formally empty shell has one too.", "In our tests against measurement (in arXiv:1505.05245 and arXiv:2007.11150), r²SCAN put the d states of Zn and Cd 1.6 to 3.2 eV too high.", "Energies are from the Fermi level, and states are counted down to −17 eV. A shell may have gaps between its marks, so its centre is a mean and needn't be a level. Weight in a distant band can pull a mark far out, and the centre too.", "Densities of states are of both spins, and are converged to about 5%, except beside narrow peaks and in dips. Those at the Fermi level are averaged over about 0.1 eV, so beside a steep edge they take in its tail.", "The rest of the states lies in shells that aren't named, such as most elements' outer s, or in no orbital, as between the atoms. Most metals' empty p shells aren't projected on, so their neighbours' counts and shares take in part of that weight.", "The d shells of Y and Sc are wide enough to take in part of the neighbours' states, so their weight in the filled states and at the Fermi level can be too high."], "values": {"filled_shells": {"Y 4d": {"electrons_per_atom": 2.8, "centre_eV": -2.21, "lower_mark_eV": -6.8, "upper_mark_eV": -0.3}, "Sc 3d": {"electrons_per_atom": 2.2, "centre_eV": -1.47, "lower_mark_eV": -5.3, "upper_mark_eV": -0.2}, "Zn 3d": {"electrons_per_atom": 10.0, "centre_eV": -7.58, "lower_mark_eV": -8.2, "upper_mark_eV": -7.0}}, "states_at_the_fermi_level_per_eV_per_atom": 0.56, "mean_states_per_eV_per_atom_in_ranges_from_the_fermi_level": {"−1.5 to 0 eV": 0.47, "−0.3 to 0 eV": 0.5, "0 to 0.3 eV": 0.62, "0 to 1.5 eV": 0.44}, "shares_at_the_fermi_level_percent": {"Sc 3d": 48, "Y 4d": 15, "Zn 3d": 2, "the rest": 35}, "states_at_the_fermi_level_per_eV_per_atom_of_its_element": {"Y 4d": 1.01, "Sc 3d": 1.63, "Zn 3d": 0.014}}, "structure": {"cell": {"a": 5.245, "c": 24.995}, "sites": [["Y", "3a", 0, 0, 0], ["Sc", "6c", 0, 0, 0.1431], ["Zn", "3b", 0, 0, 0.5], ["Zn", "6c", 0, 0, 0.3348], ["Zn", "18h", 0.1632, 0.8368, 0.2486]], "relaxed_in": "r²SCAN", "starting_structure": "a calculated one from the Alexandria database"}, "ground_state": {"method": "r²SCAN", "program": "our DFT code", "energy_above_hull_meV_per_atom": 0, "magnetic_order": "none"}, "notes_on_the_results": {"notes": ["Within 1.5 eV of the Fermi level the density of states, per eV and atom and averaged over about 0.1 eV, is highest (0.73) at +0.35 eV. It stays above half of that from −1.58 to +0.68 eV, which reaches beyond those 1.5 eV. Within 1.5 eV of the Fermi level it is lowest (0.19) at +1.25 eV."]}, "run_times": {"this_property": ["Our DFT code, r²SCAN single point with density of states (12 atoms, 8×8×8 k-mesh, 15×15×15 k-mesh for the density of states): 35 s on 16 vCPUs (AMD EPYC)."]}}